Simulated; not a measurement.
{"formula": "Cs2PtBr2Cl2", "space_group": "Pmm2", "property": "band gap", "method": {"name": "HSE06, without phonons or spin–orbit coupling, but for the values that name the coupling", "program": "dft", "known_error": "We have no test on such crystals, and in our tests on nine compounds of Pd, Pt or Ir without moments, none an oxide, fluoride or chloride, HSE06 missed the measured gap by 0.3 eV on average, either way."}, "notes": ["If this gap lies between the filled and the empty d levels of Pt, excitations within that shell can absorb light far below it.", "The change that spin–orbit coupling makes to the gap is from HSE06 made self-consistent with it.", "Coordinates of k are in the reciprocal axes of the conventional cell."], "values": {"band_gap_eV": 3.29, "gap_type": "direct", "valence_top_at": "zone-boundary point k = (0, 0.5, 0.5)", "conduction_bottom_at": "zone-boundary point k = (0, 0.5, 0.5)", "least_direct_gap_eV": 3.29, "band_gap_with_spin_orbit_eV": 3.0, "least_direct_gap_with_spin_orbit_eV": 3.0}, "structure": {"cell": {"a": 4.785, "b": 7.449, "c": 7.434}, "sites": [["Cs", "1a", 0, 0, 0], ["Cs", "1b", 0, 0.5, 0.4603], ["Pt", "1c", 0.5, 0, 0.4826], ["Br", "2h", 0.5, 0.2328, 0.7139], ["Cl", "2h", 0.5, 0.2204, 0.2606]], "relaxed_in": "r²SCAN+rVV10", "starting_structure": "a calculated one from the Open Quantum Materials Database"}, "ground_state": {"method": "r²SCAN+rVV10", "program": "dft", "energy_above_hull_meV_per_atom": 60, "band_gap_eV": 2.12, "band_gap_with_spin_orbit_eV": 1.81, "magnetic_order": "none"}, "run_times": {"this_property": ["HSE06 single point with band energies, 2 runs (7 atoms): 13 s (45 k-points, bands at 8 k-points) and 24 s (16 k-points, bands at 1 k-point) on 16 vCPUs (Intel Xeon).", "HSE06+SOC single point with band energies (7 atoms, 16 k-points, bands at 1 k-point): 45 s on 16 vCPUs (Intel Xeon).", "Together these used 22 vCPU-minutes."]}}